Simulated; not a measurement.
{"formula": "FeWO4", "space_group": "P2/c", "property": "relaxed structure and ground state", "method": {"name": "MS2", "program": "VASP 6.6.1", "in_general": "The crystal is relaxed with density functional theory in VASP, a plane-wave PAW code, using MS2, a meta-GGA functional, with spin. DFT starts from a learned potential's guess (PET-MAD or PET-OMat) where that lies near the starting structure, and from the starting structure too where the guess goes far. A few collinear magnetic orders are tried wherever a moment survives, and the relaxation keeps the starting symmetry unless such an order lowers it. All this is at 0 K, for perfectly ordered crystals, without zero-point energy, spin–orbit coupling, a Hubbard U or long-range dispersion forces. VASP gives the energies, forces and stresses, and our own optimiser moves the atoms and the cell, with the stress corrected for the finite cutoff. In our tests, runs on one structure settled in states up to 0.17 eV per atom apart, and volumes were up to 8% too small."}, "values": {"volume_Å3_per_atom": 10.04, "density_g_per_cm3": 8.37, "formation_energy_eV_per_atom": -1.852, "band_gap_eV": 0.36, "least_direct_gap_eV": 0.55, "magnetic_order": "none"}, "structure": {"cell": {"a": 4.428, "b": 5.591, "c": 4.869, "beta": 88.9}, "sites": [["Fe", "2e", 0, 0.1431, 0.25], ["W", "2f", 0.5, 0.6779, 0.25], ["O", "4g", 0.2353, 0.1185, 0.5851], ["O", "4g", 0.2711, 0.3888, 0.0785]], "relaxed_in": "MS2", "starting_structure": "a measured one from the Crystallography Open Database", "before_relaxation": {"space_group": "P2/c", "cell": {"a": 4.73, "b": 5.703, "c": 4.952, "beta": 90}, "sites": [["Fe", "2e", 0, 0.1744, 0.25], ["W", "2f", 0.5, 0.6799, 0.25], ["O", "4g", 0.2462, 0.1256, 0.6096], ["O", "4g", 0.2841, 0.395, 0.066]]}}, "measured": ["Measured at an unlisted temperature: a = 4.730 Å, b = 5.703 Å, c = 4.952 Å and β = 90.00° (Zeitschrift für Kristallographie 124, 192, 1967; COD 9008124). The relaxed volume is 9.8% smaller. In the measured cell, the relaxed fractional coordinates put every atom within 0.18 Å of its measured place. One Fe atom's 6 nearest O in the measured crystal lie at a mean of 2.13 Å, and in the relaxed one the same atoms lie at a mean of 1.97 Å. Either the calculation or the measurement may be at fault, since published coordinates are often much less sure than the cell."], "notes_on_the_results": {"notes": ["Relaxed FeWO₄: space group P2/c, 12 atoms in the primitive cell, 10.04 Å³ per atom, 8.37 g/cm³", "Neighbours: Fe has 6 O (4 at 1.96 and 2 at 2.00 Å) [FeO₆ octahedron, angles 83 to 94°]. W has 6 O (2 at 1.83, 2 at 1.91 and 2 at 2.09 Å) [WO₆ octahedron, uneven bonds, angles 77 to 103°]. O1 has 1 W at 1.83 Å and 2 Fe at 1.96 Å. O2 has 2 W at 1.91 and 2.09 Å and 1 Fe at 2.00 Å. The shortest Fe–Fe distance is 2.91 Å, W–W 3.14 Å and Fe–W 3.41 Å.", "Formation energy: −1.852 eV per atom, from ferromagnetic bcc Fe (space group Im-3m), bcc W (space group Im-3m) and O₂ molecules.", "Magnetism: no moments.", "This is the lowest state found from 21 collinear starts. On one structure close to the final one, rougher runs with fewer k-points give the states these energies in meV per Fe, by the share of Fe–Fe pairs that are opposed: none at 2.91 Å, all at 4.43 Å and none at 4.68 Å (3.1 μB on Fe), −67; all at 2.91 Å, none at 4.43 Å and all at 4.68 Å (3.1 μB on Fe), −61; none at 2.91 Å, all at 4.43 Å and all at 4.68 Å (3.1 μB on Fe), −46; none at 2.91 Å, none at 4.43 Å and all at 4.68 Å (3.1 μB on Fe), −24; parallel (3.2 μB on Fe), 0. With each relaxed and with the full k-points, this state lies 53 meV per Fe below parallel spins. The list leaves out further states, from +10.2 up. In the list, the state at 0 is a metal.", "Band gap (MS2): 0.36 eV, indirect, from a point near k = (0.43, 0.5, −0.29) to Γ. The least direct gap is 0.55 eV, at the zone-boundary point k = (0.5, 0.5, 0). Here k is in the reciprocal axes of the conventional cell."]}, "run_times": {"this_calculation": ["VASP, MS2 single point, 12 runs (12 atoms, light settings): from 6.5 min (36 k-points, spin-polarised) to 25 min (72 k-points, spin-polarised) on 4 vCPUs, summing to 2.5 h.", "VASP, MS2 single point, 21 runs: from 4.0 min (12 atoms, 160 k-points) to 3.6 h (24 atoms, 72 k-points, spin-polarised) on 16 vCPUs, summing to 16 h.", "The learned potential PET-OMat, finite-difference Hessian to precondition DFT's relaxation, 10 runs: from 9 s to 15 s (both of those: 12 atoms) on 4 vCPUs, summing to 2.1 min.", "VASP, MS2 relaxation, 9 runs: from 9.1 min (12 atoms, 90 k-points, 3 steps) to 4.3 h (12 atoms, 160 k-points, spin-polarised, 26 steps) on 16 vCPUs, summing to 13 h.", "VASP, MS2 relaxation (24 atoms, 72 k-points, spin-polarised, 7 steps): 2.5 h on 32 vCPUs (AMD EPYC).", "VASP, MS2 single point with band energies (12 atoms, 160 k-points, bands at 331 k-points): 13 min on 16 vCPUs (AMD EPYC).", "Together these used 546 vCPU-hours."]}}